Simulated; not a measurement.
{"formula": "HgCd4Se5", "space_group": "P3m1", "property": "point defect", "of": {"defect": "Se vacancy", "site": ["Se", "1b", "1/3", "2/3", 0.175]}, "method": {"name": "DD-RSH-CAM supercell at one k-point, with the atoms held where r²SCAN+rVV10 left them after a search in PBEsol, and corrected for its size", "program": "VASP 6.6.1, with our DFT code for the band gap and the permittivities, and pydefect 0.10.1 for the correction", "known_error": "Seven anion vacancies' levels were 0.2 eV from measured ones on average."}, "notes": ["The exact exchange is cut off at 8.2 Å, the radius of a sphere of the supercell's volume, but the nearest images lie only 8.6 Å apart. A bond's or an ion's electrons spread over an Å or two, so they partly exchange with their own copies, which lowers the valence band, and can put a level in DD-RSH-CAM too high in the gap by perhaps 0.2 eV."], "caution": "Some of these results are doubtful; see the notes after them.", "values": {}, "structure": {"cell": {"a": 4.322, "c": 35.27}, "sites": [["Hg", "1a", 0, 0, 0], ["Hg", "1a", 0, 0, 0.2008], ["Cd", "1a", 0, 0, 0.4006], ["Cd", "1a", 0, 0, 0.6], ["Cd", "1a", 0, 0, 0.7995], ["Cd", "1b", "1/3", "2/3", 0.0998], ["Cd", "1b", "1/3", "2/3", 0.3008], ["Cd", "1b", "1/3", "2/3", 0.5003], ["Cd", "1b", "1/3", "2/3", 0.6997], ["Cd", "1b", "1/3", "2/3", 0.8991], ["Se", "1a", 0, 0, 0.0755], ["Se", "1a", 0, 0, 0.2763], ["Se", "1a", 0, 0, 0.4756], ["Se", "1a", 0, 0, 0.6751], ["Se", "1a", 0, 0, 0.8745], ["Se", "1b", "1/3", "2/3", 0.175], ["Se", "1b", "1/3", "2/3", 0.3759], ["Se", "1b", "1/3", "2/3", 0.5753], ["Se", "1b", "1/3", "2/3", 0.7748], ["Se", "1b", "1/3", "2/3", 0.9742]], "relaxed_in": "r²SCAN+rVV10", "starting_structure": "a calculated one from the Materials Project"}, "ground_state": {"method": "r²SCAN+rVV10", "program": "our DFT code", "energy_above_hull_meV_per_atom": 7, "magnetic_order": "none"}, "notes_on_the_results": {"notes": ["Those differ slightly, which adds to the error of any difference between the runs, and can by itself fail a check.", "Charges from +2 to 0 were calculated, in a supercell of 80 atoms whose images lie 8.6 Å apart. There, at one mean-value k-point, away from Γ, VASP relaxed ten defect structures with PBEsol, and then, with r²SCAN+rVV10, the best at each charge that the defect held. A relaxation stops, often at its first step in the second functional, once it is predicted to gain under 4 meV more in the first or 8 meV in the second, and that gain is counted. One that runs out of steps may have up to 50 meV left. The size correction (after Kumagai and Oba) uses a static permittivity taken as 11.3 to 11.4 by axis. In our DFT code's perturbation theory with r²SCAN a polar vibration is too near zero in frequency to fix the permittivity, and that vibration is taken as real and very soft. That functional gives this crystal a direct gap of only 0.50 eV, so the permittivity is a rough one, from a coarse k-mesh that avoids the points of high symmetry. Of three sites it is on the one that is lowest at a charge of +2, by 0.69 and 0.73 eV in PBEsol. Its other charges were started only there, and on another site its levels may differ. Of the ten sites that Se has, only three were calculated.", "VASP then ran DD-RSH-CAM on three of the defect's structures and on the perfect cell, with the atoms held. Those are the states that were stable in r²SCAN or might become so, and the hybrid hasn't tested any other charge. The valence-band top is the perfect cell's highest level, moved by r²SCAN's step from its k-point to the true top, and the gap of 1.4 eV is DD-RSH-CAM's by our DFT code. These values leave out spin–orbit coupling, which narrows the ground state's gap by 0.10 eV. DD-RSH-CAM's share of exact exchange falls from 100% at short range to 13% at long range, which is the inverse of the crystal's electronic permittivity, and is half way between at 0.4 Å.", "Its levels in DD-RSH-CAM aren't settled, since the exact exchange reaches too far for a supercell of this shape.", "Counting from the valence-band top, the study from r²SCAN+rVV10's energies, in HSE06's gap of 0.9 eV, has (+2/0) at 0.37 eV. That puts (+2/0) 0.58 eV below HSE06's conduction-band bottom.", "These further numbers aren't settled. By DD-RSH-CAM's own states, at +2, +1 and 0, (+2/0) lies 0.32 eV below the conduction-band bottom.", "The remaining notes are on the crystal's structure and ground state.", "The ground state's band edges weren't searched for again with spin–orbit coupling, so its gap with that may be too wide.", "In r²SCAN+rVV10, a gap as narrow as this crystal's is often half the real one, or less."]}, "run_times": {"this_property": ["Our DFT code, r²SCAN DFPT permittivity and Born charges with their ground state (20 atoms, 144 k-points, further k-points of its own for the field's response): 5.4 min on 16 vCPUs (Intel Xeon).", "Our DFT code, RPA@r²SCAN dielectric matrix at one q-point with its ground state (20 atoms, 4 k-points, 2,381 empty bands, 100 eV screening cutoff): 3.8 min on 16 vCPUs (Intel Xeon).", "Our DFT code, DD-RSH-CAM single point (20 atoms, 49 k-points): 4.6 min on 32 vCPUs (Intel Xeon).", "Our DFT code, r²SCAN single point (20 atoms, 27 k-points): 30 s on 4 vCPUs (AMD EPYC).", "Our DFT code, r²SCAN single point (20 atoms, 144 k-points): 47 s on 16 vCPUs (Intel Xeon).", "Our DFT code, r²SCAN single point with band energies (20 atoms, 49 k-points, bands at 46 k-points): 37 s on 16 vCPUs (AMD EPYC).", "Our DFT code, r²SCAN single point with band energies (20 atoms, 49 k-points, bands at 3 k-points): 42 s on 4 vCPUs (AMD EPYC).", "Our DFT code, HSE06 single point (20 atoms, 49 k-points): 3.4 min on 32 vCPUs (Intel Xeon).", "Our DFT code, r²SCAN single point with band energies (20 atoms, 49 k-points, bands at 4 k-points): 27 s on 4 vCPUs (AMD EPYC).", "Our DFT code, r²SCAN DFPT permittivity and Born charges with their ground state (20 atoms, 25 k-points): 98 s on one H100 GPU.", "Our DFT code, r²SCAN DFPT Γ-point phonons with their ground state (20 atoms, 25 k-points): 97 min on 16 vCPUs (AMD EPYC).", "pydefect, finite-size charge corrections, 18 runs: 2 to 4 s each on 4 vCPUs, summing to 44 s.", "Its runs, timed or not, include those on the perfect crystal, and the semilocal search for the defect's structures."]}}